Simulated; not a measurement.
{"formula": "ScPd6Sb", "space_group": "P4/mmm", "property": "electron–phonon coupling and superconductivity", "method": {"name": "Harmonic phonons and their coupling to the electrons by linear response in r²SCAN, without spin–orbit coupling, and then the isotropic Eliashberg equations, with an assumed μ* of 0.13, the conventional value (arXiv:cond-mat/9604124), which we take at the phonons' root mean square energy", "program": "dft", "known_error": "In our tests on 39 superconductors it gave 0.3 to 5.5 times the measured transition temperature, and typically 1.3 times, on 20 its λ was typically 1.5 times the value inferred from experiment, and a few metals that hardly superconduct, or don't, got transitions of up to 12 K."}, "notes": ["The mesh of phonons stands for a supercell 11 Å wide. The electrons' smearing of 0.4 eV, with which the phonons were calculated, can hide a weak charge-density wave. For the sums over the Fermi surface, the phonons and their coupling were interpolated onto a much denser mesh.", "A transition temperature of zero means that none was found down to 0.1 K."], "caution": "Some of these results are doubtful; see the notes after them.", "structure": {"cell": {"a": 5.628, "c": 4.018}, "sites": [["Sc", "1a", 0, 0, 0], ["Pd", "2f", 0, 0.5, 0], ["Pd", "4k", 0.2467, 0.2467, 0.5], ["Sb", "1c", 0.5, 0.5, 0]], "relaxed_in": "r²SCAN", "starting_structure": "a calculated one from the Alexandria database"}, "values": {"electron_phonon_coupling_lambda": 0.35, "lambda_by_the_element_that_moves": {"Sc": 0.02, "Pd": 0.26, "Sb": 0.07}, "three_lowest_branches_share_of_lambda_percent": 41, "most_strongly_coupled_share_of_the_zone_that_gives_half_of_lambda_percent": 29, "superconducting_temperature_K": 0.0, "superconducting_temperature_at_other_mu_star_K": {"0.10": 0.16, "0.16": 0}, "superconducting_temperature_anisotropic_K": 0.0, "sommerfeld_coefficient_with_phonon_enhancement_mJ_per_K2_per_mol_of_formula_units": 8.0, "states_of_both_spins_at_fermi_level_per_eV_per_atom": 0.31, "plasma_energy_eV": 3.3, "root_mean_square_fermi_speed_1e6_m_per_s": 0.45, "coupling_weighted_logarithmic_mean_phonon_energy_meV": 9.1, "coupling_weighted_root_mean_square_phonon_energy_meV": 12, "lambda_times_mean_square_phonon_energy_meV2": 51, "phonon_energy_below_which_half_of_lambda_lies_meV": 9.9, "highest_phonon_energy_meV": 27}, "ground_state": {"method": "r²SCAN", "program": "dft", "energy_above_hull_meV_per_atom": 23, "magnetic_order": "none"}, "notes_on_the_results": {"notes": ["With an eighth of the points on the mesh for the Fermi surface, λ comes out 1% lower. The full mesh's density of states is within 3% of the converged one. The phonons' own mesh wasn't refined. At q = (0.5, 0, 0) and q = (0.5, 0, 0.5) in the reciprocal axes of the cell that is given, where a distortion would double the primitive cell, the phonons are merely interpolated, so an instability there could be missed."]}, "run_times": {"this_property": ["r²SCAN single point, 2 runs (8 atoms): 11 s (72 k-points) and 11 s (686 k-points) on 4 vCPUs (Intel Xeon).", "r²SCAN relaxation (8 atoms, 300 k-points, 2 steps): 14 s on 4 vCPUs (Intel Xeon).", "r²SCAN DFPT electron–phonon coupling with its ground state, Boltzmann resistivity and Eliashberg equations (8 atoms, 216 k-points, 8-point q-mesh, 4,096-point fine k- and q-mesh): 21 min on 60 vCPUs (Intel Xeon).", "Together these used 21 vCPU-hours."]}}